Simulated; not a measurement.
{"kind": "a ferroelectric domain wall's energy and its barrier to moving", "material": "BN", "phase": "wurtzite (P6₃mc), whose non-polar parent has flat hexagonal layers. That phase is assumed, and needn't be the stable one, nor switch in practice", "condition": "a bulk crystal strained across its polar axis, by −4% in both directions, with c relaxed, as in a film", "wall": "180° wall on (11-20), the armchair inversion boundary", "method": "Plane-wave PAW DFT at 0 K, with no applied field and no zero-point energy, in our DFT code, whose builds are named with the runs below. The main method is r²SCAN+rVV10, on whose forces the structures were relaxed. The periodic cell has 60 sites and two walls, and is 18 Å long. Its first two vectors are the single domain's, and its third was free, under that domain's own stress, so that the energies are enthalpies. The two domains were joined at a plane and relaxed, from 3 starts. The learned potential PET-MAD then relaxed 15 shaken or shifted copies of one wall, and found no other low form that passed our tests. The step is a climbing elastic band of 7 images, on which one wall moves by 1.22 Å to its next like place, everywhere at once. PET-MAD relaxed 4 starting paths, and DFT 2 of them, with steps that the potential proposed. All that was done again in r²SCAN and PBEsol, each from its own relaxed crystal. The values in LDA and HSE06 are single points on the main method's structures, stretched to each one's own lattice, which tend to agree better than separate relaxations would. Our DFT code's energies are on a 5×4×1 k-mesh through Γ, where the relaxations had it shifted, at a cutoff of 540 eV (510 in HSE06). Its search for lower electronic states was on for each of those points, which were closed shells, without spin. A real wall moves far more easily, by small nuclei and with the help of heat.", "numerical_checks": "In a few early wurtzites and PbTiO₃, VASP's wall energies and barriers on the same structures lay within 3% of these. In 19 walls a search three times as wide changed no energy by over 0.1%, and lowered no barrier by over 3.4 mJ/m² (7%). In short cells of 17 wurtzites and PbTiO₃ the RPA's wall energies lay 3 to 14% over r²SCAN's, and its barriers within 9%. In AgI, CuI and CuBr its energies were 25 to 290% higher, and its barriers up to 41%. In nine fluorites its energies lay within 3%, but for the Pbca wall's, which were about 10 mJ/m² (35 to 71%) lower, and its barriers were up to 54% higher. In longer cells GaN's values moved by under 1%, and the energy and barrier of PbTiO₃'s 90° wall by 1.5 and 11%.", "series": ["The 180° wall on (11-20), the armchair inversion boundary, in bulk BN that is strained across its polar axis, changing the biaxial strain"], "lab_check": "No measured barrier or binding energy was found, nor any directly measured wall energy, so those are unchecked. The main method met five of six marks on walls' structure and gap, which were set beforehand. At GaN's (10-10) wall one domain's Ga layers lie 7.5 pm along c from the other's N layers, against a measured 8 ± 1 (7% less), and the wall expands by 4.7 pm, against 0 ± 4, which is the miss (1.7% of the planes' spacing; Labat et al., doi:10.1021/acsnano.5b03857). That plane is lower than (11-20), as is seen. The gap there is unchanged within 0.4%, where luminescence suggests a fall of 0.55% (arXiv:1607.04036). That met its mark only barely, so small changes of a gap shouldn't be trusted. In GaN with 31% Sc, the steps between facing columns are 2% larger for the metals, and 15% smaller for N, than those imaged in a film that its authors modelled at that share (arXiv:2312.08645).", "wall_energy_mJ_per_m2": {"r²SCAN+rVV10": 1127.9, "r²SCAN": 1096.0, "PBEsol": 1127.2, "LDA": 1192.2, "HSE06": 1130.3}, "barrier_to_one_step_mJ_per_m2": {"r²SCAN+rVV10": 1054.1, "r²SCAN": 1049.8, "PBEsol": 1059.8, "LDA": 1115.4, "HSE06": 1116.8}, "agreement": "The methods agree on the sign of the wall's energy, and span 8% of the largest value. The methods agree on the sign of the barrier, and span 6% of the largest value.", "frame": "The wall lies in the xy plane, with the domain A above it and B below, and a step moves it upwards, so that B grows. From the non-polar parent, A's cations are shifted against its anions towards +x, and B's towards −x, and at a 90° wall both towards +z as well. A row is a line of atoms along x.", "in_r²SCAN+rVV10": {"single_domain": {"lattice_Å": {"a": 2.44, "c": 4.223}, "tensile_stress_GPa": {"a": -53.6, "c": -0.1}, "change_of_polarisation_as_the_wall_passes_by_Berry_phases_µC_per_cm2": 456.2}, "expansion_across_the_wall_pm": 2, "offset_of_A's_cation_lattice_from_B's_along_x_and_y_pm": [69, 0], "rows_across_the_wall": {"columns": "element, height above the wall (Å), shift along x (Å) from the middle of its three anions in the basal plane and the two along c", "rows": ["B -4.3 -0.536", "B -4.3 -0.536", "B -3.1 -0.537", "B -3.1 -0.537", "B -1.8 -0.544", "B -1.8 -0.544", "B -0.6 -0.468", "B -0.6 -0.468", "B 0.6 0.468", "B 0.6 0.468", "B 1.8 0.544", "B 1.8 0.544", "B 3.1 0.537", "B 3.1 0.537", "B 4.3 0.536", "B 4.3 0.536"]}, "bonds_and_charges": {"about": "An ion's neighbours are the counter-ions within 1.27 times the mean of its three shortest bonds.", "in_a_domain": {"B": {"ions_by_number_of_neighbours": {"4": 2}, "shortest_mean_longest_bond_Å": [1.507, 1.524, 1.575], "least_and_most_Bader_charge": [2.28, 2.29]}, "N": {"least_and_most_Bader_charge": [-2.29, -2.28]}}, "within_2.9_Å_of_the_wall": {"B": {"ions_by_number_of_neighbours": {"4": 8}, "shortest_mean_longest_bond_Å": [1.476, 1.514, 1.567], "least_and_most_Bader_charge": [2.29, 2.31]}, "N": {"least_and_most_Bader_charge": [-2.31, -2.29]}}, "the_same_at_the_top_of_the_step": {"B": {"ions_by_number_of_neighbours": {"3": 1, "4": 9}, "shortest_mean_longest_bond_Å": [1.439, 1.511, 1.615], "least_and_most_Bader_charge": [2.28, 2.32]}, "N": {"least_and_most_Bader_charge": [-2.34, -2.26]}}}, "step": {"wall's_area_in_the_cell_Å2": 17.8, "images'_energies_meV": [0, 472, 1174, 918, 1174, 661, 69, 0, 0], "share_of_the_step's_dipole_by_formal_charges": [0.0, 0.12, 0.33, 0.48, 0.67, 0.84, 0.97, 1.0, 1.0], "furthest_move": "B, by 0.69 Å", "order": "The cell's 2 moving rows go one after another."}}, "in_r²SCAN": {"lattice_Å": {"a": 2.442, "c": 4.226}, "tensile_stress_GPa": {"a": -53.2, "c": -0.1}, "change_of_polarisation_as_the_wall_passes_by_Berry_phases_µC_per_cm2": 455.0}, "in_PBEsol": {"lattice_Å": {"a": 2.439, "c": 4.224}, "tensile_stress_GPa": {"a": -51.9, "c": 0.0}, "change_of_polarisation_as_the_wall_passes_by_Berry_phases_µC_per_cm2": 458.7}, "band_edges": {"about": "On the k-mesh, with the potentials lined up in the middles of the domains.", "r²SCAN+rVV10": {"gap_of_a_single_domain_eV": 5.248, "gap_of_the_cell_with_walls_eV": 5.241, "shifts_of_its_valence_and_conduction_edges_eV": [-0.03, -0.04]}, "HSE06": {"gap_of_a_single_domain_eV": 6.072, "gap_of_the_cell_with_walls_eV": 6.076, "shifts_of_its_valence_and_conduction_edges_eV": [-0.03, -0.03]}}, "structure_in_r²SCAN+rVV10": {"about": "The atoms within 5.5 Å of the plane where the domains were joined, in Å.", "cell": [[4.223, 0.0, 0.0], [0.0, 4.226, 0.0], [0.0, 2.113, 18.337]], "atoms": ["B -0.270 1.339 -5.497", "B 1.841 2.749 -5.497", "N 0.265 2.748 -5.497", "N 2.376 1.339 -5.497", "B -0.271 3.451 -4.277", "B 1.841 0.636 -4.277", "N 0.266 0.634 -4.277", "N 2.377 3.453 -4.277", "B -0.270 1.339 -3.057", "B 1.841 2.749 -3.057", "N 0.265 2.748 -3.057", "N 2.376 1.339 -3.057", "B -0.272 3.455 -1.832", "B 1.839 0.632 -1.832", "N 0.272 0.629 -1.834", "N 2.384 3.458 -1.834", "B -0.273 1.361 -0.648", "B 1.838 2.726 -0.648", "N 0.278 2.730 -0.647", "N 2.389 1.357 -0.647", "B 0.420 3.474 0.653", "B 2.531 0.613 0.653", "N -0.131 0.617 0.652", "N 1.980 3.470 0.652", "B 0.419 1.342 1.837", "B 2.530 2.745 1.837", "N -0.126 2.742 1.838", "N 1.986 1.345 1.839", "B 0.417 3.452 3.062", "B 2.528 0.635 3.062", "N -0.118 0.635 3.062", "N 1.993 3.452 3.062", "B 0.417 1.339 4.282", "B 2.529 2.748 4.282", "N -0.119 2.747 4.281", "N 1.992 1.340 4.281"]}, "run_times": ["r²SCAN+rVV10 relaxation of the unit cell in our DFT code, with starts or steps proposed by the learned potential PET-MAD, and its Berry phases, 2 runs (4 atoms): 35 to 44 s each on 8 vCPUs (AMD EPYC).", "r²SCAN+rVV10 relaxations and elastic bands of a clean wall in our DFT code, with starts or steps proposed by the learned potential PET-MAD (60 atoms): 528 s on 16 vCPUs (AMD EPYC).", "r²SCAN+rVV10 single points in our DFT code, with a search for lower electronic states (60 atoms): 34 s on 16 vCPUs (Intel Xeon).", "LDA relaxation of the unit cell in our DFT code, with starts or steps proposed by the learned potential PET-MAD, and its Berry phases, 2 runs (4 atoms): 23 to 32 s each on 8 vCPUs (AMD EPYC).", "LDA single points in our DFT code, with a search for lower electronic states (60 atoms): 10 s on 16 vCPUs (AMD EPYC).", "HSE06 relaxation of the unit cell in our DFT code, with starts or steps proposed by the learned potential PET-MAD, 2 runs (4 atoms): 23 to 28 s each on 8 vCPUs (AMD EPYC).", "HSE06 single points in our DFT code, with a search for lower electronic states (60 atoms): 16 s on one H200.", "r²SCAN relaxation of the unit cell in our DFT code, with starts or steps proposed by the learned potential PET-MAD, and its Berry phases, 2 runs (4 atoms): 24 to 27 s each on 8 vCPUs (AMD EPYC).", "r²SCAN relaxations and elastic bands of a clean wall in our DFT code, with starts or steps proposed by the learned potential PET-MAD (60 atoms): 501 s on 16 vCPUs (AMD EPYC).", "r²SCAN single points in our DFT code, with a search for lower electronic states (60 atoms): 14 s on 16 vCPUs (AMD EPYC).", "PBEsol relaxation of the unit cell in our DFT code, with starts or steps proposed by the learned potential PET-MAD, and its Berry phases, 2 runs (4 atoms): 21 to 46 s each on 8 vCPUs (AMD EPYC).", "PBEsol relaxations and elastic bands of a clean wall in our DFT code, with starts or steps proposed by the learned potential PET-MAD (60 atoms): 624 s on 16 vCPUs (Intel Xeon).", "PBEsol single points in our DFT code, with a search for lower electronic states (60 atoms): 19 s on 16 vCPUs (AMD EPYC)."]}